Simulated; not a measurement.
{"material": "amorphous Si₆₅N₃₅ at 2.270 g/cm³", "nominal_atomic_percent": {"N": 35.0, "Si": 65.0}, "how_its_cells_were_made": "Learned potentials (NEPs) cooled 6 melts of about 99 atoms (starting temperature 3100 to 3400 K) at 5.5 to 23 K/ps, at the stated density. Of several coolings of each, the amorphous one of lowest energy was annealed by the learned potential PET-MAD. The amorphous ones were 6 from NEP89. VASP, in r²SCAN+rVV10 without spin, then relaxed each glass's atoms at 0 K. Springs hindered gas molecules from forming while it was hot. The density is an input. So fast a quench leaves far more dangling bonds than a real film has, and the composition may really crystallise or unmix.", "cell": "Number 3 of 6. One cell's values scatter about the glass's.", "atoms_in_the_cell": {"N": 36, "Si": 66}, "structure": {"method": "A learned potential's quench, last relaxed in r²SCAN+rVV10 by our DFT code.", "cubic_cell_side_angstrom": 11.993, "positions_angstrom": {"N": [[10.89, 0.02, 1.21], [9.32, 7.36, 1.21], [5.71, 0.94, 5.74], [1.28, 11.54, 2.61], [10.98, 9.5, 2.71], [11.04, 9.04, 8.69], [3.65, 0.27, 3.99], [5.3, 4.62, 4.0], [7.44, 2.87, 4.47], [7.66, 5.56, 5.77], [7.94, 5.36, 3.01], [1.5, 10.34, 7.95], [0.18, 11.31, 10.39], [8.6, 10.22, 4.28], [5.69, 10.38, 4.43], [6.94, 8.18, 5.49], [7.04, 8.29, 2.75], [8.66, 0.69, 5.87], [1.34, 8.5, 10.08], [8.86, 10.41, 7.65], [8.66, 9.87, 10.39], [11.2, 11.83, 7.25], [8.02, 0.14, 0.08], [1.38, 11.18, 5.38], [8.9, 10.14, 1.2], [9.28, 7.57, 4.17], [1.31, 1.18, 0.3], [5.8, 1.08, 2.88], [9.25, 7.63, 7.06], [11.11, 9.04, 11.71], [10.89, 11.77, 4.22], [3.09, 9.61, 3.81], [10.89, 9.52, 5.73], [8.58, 0.7, 2.88], [9.42, 7.22, 10.16], [6.26, 9.75, 0.22]], "Si": [[5.87, 11.47, 9.59], [11.67, 11.12, 5.68], [9.12, 11.87, 1.38], [5.87, 8.53, 1.48], [0.44, 4.24, 1.45], [0.7, 9.73, 11.16], [1.87, 1.66, 8.57], [11.57, 11.23, 2.66], [2.59, 10.94, 6.64], [5.29, 3.07, 9.15], [7.33, 3.06, 7.96], [7.35, 1.99, 2.93], [5.31, 7.62, 5.84], [5.37, 0.06, 4.27], [2.45, 7.14, 10.41], [0.95, 6.53, 7.23], [2.32, 0.23, 1.32], [3.96, 3.67, 0.54], [4.12, 1.06, 6.57], [11.76, 0.57, 11.69], [3.52, 8.89, 2.26], [7.26, 1.82, 5.9], [10.27, 4.18, 0.46], [3.35, 5.97, 0.35], [2.18, 5.18, 5.63], [6.0, 3.1, 11.3], [4.02, 3.77, 2.98], [0.48, 11.66, 8.59], [10.13, 8.85, 10.25], [7.86, 10.36, 11.87], [4.2, 9.58, 5.17], [4.72, 7.68, 9.96], [1.75, 5.36, 9.09], [10.06, 9.17, 7.23], [0.89, 3.31, 9.94], [9.42, 0.07, 7.4], [8.09, 4.12, 1.73], [7.26, 5.39, 7.53], [7.74, 9.81, 8.87], [3.0, 6.65, 2.52], [7.16, 5.09, 11.81], [4.27, 5.98, 4.48], [8.37, 7.08, 2.71], [1.76, 4.86, 3.32], [0.81, 8.73, 8.43], [2.77, 3.04, 6.71], [3.8, 4.58, 8.22], [10.16, 8.97, 1.22], [7.08, 4.61, 4.37], [4.03, 1.44, 2.71], [7.09, 9.36, 4.21], [5.52, 6.71, 11.98], [9.12, 11.89, 4.35], [4.22, 1.06, 8.86], [8.89, 1.74, 9.19], [9.22, 6.31, 11.68], [2.29, 11.15, 3.93], [8.35, 7.18, 5.62], [2.85, 10.14, 0.35], [8.42, 7.24, 8.61], [7.27, 1.06, 10.83], [1.77, 2.87, 0.07], [4.94, 9.87, 11.02], [10.72, 2.52, 10.66], [5.17, 6.48, 7.9], [10.03, 9.17, 4.2]]}}, "density": {"method": "It's an input.", "g_per_cm3": 2.27}, "pressure": {"method": "The static pressure at that density, in r²SCAN+rVV10 by our DFT code.", "known_error": "It was within 1.5 GPa of VASP's in 19 films. It depends on the quench, and isn't a prediction of a deposited film's stress.", "gpa": -7.1}, "thermal_conductivity": {"method": "Calculated by the harmonic theory of Allen and Feldman, in r²SCAN+rVV10 without spin, by our plane-wave PAW DFT code. That relaxed the cell's atoms again at its volume, to 0.003 eV/Å, and found its force constants by perturbation theory, at 500 eV and the k-point (¼, ¼, ¼). They were interpolated to 4×4×4 wavevectors. The long-ranged forces of the Born charges are left out in this cell, where the filled and empty levels at that k-point, which may be a defect's, lie within 0.5 eV, and the levels there are smeared by 0.05 eV. A mode's diffusivity sums its couplings to the others by the heat flux, and we gave that sum's delta function a Gaussian's standard deviation of 1.3 meV, which is four spacings of the lower half of the modes. The modes have Bose–Einstein statistics, and the structure is frozen at every temperature. Anharmonicity, the long free paths of sound waves, any electrons' heat and a film's interfaces are left out.", "known_error": "It failed its check, and can read far too low. For 17 films of silicon nitride, silicon and carbon at room temperature, it gave a median 0.7 of the measured value, and 0.4 to 1.0 for eight in ten. It told them apart no better than one constant does. Hydrogenated silicon came out at a third of the measured value, and a bulk diamond-like carbon at under a tenth. Three carbon films read 0.8 to 1.5 at room temperature, and 0.4 to 0.9 at 100 K.", "cautions": ["Some of these results are doubtful; see the notes after them."], "at_300_k_w_per_m_k": 0.839, "along_x_y_and_z_at_300_k_w_per_m_k": [0.778, 0.796, 0.945], "by_temperature_w_per_m_k": {"100 K": 0.41, "150 K": 0.592, "200 K": 0.71, "250 K": 0.787, "300 K": 0.839, "400 K": 0.902, "500 K": 0.936, "600 K": 0.956}, "notes_on_the_results": {"cautions": ["In this cell, halving or doubling the Gaussian changes the value at 100 K by 15%."]}}, "notes_on_the_results": {"remarks": ["The cells that count have small voids, as 3% of their volume lies over 2.5 Å from any atom."]}, "run_times": ["r²SCAN+rVV10 relaxation, perturbation theory and Allen–Feldman sums in our DFT code (102 atoms): 686 s on 16 vCPUs (AMD EPYC)."]}